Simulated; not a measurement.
{"formula": "FePa6Cl15", "space_group": "I4/mmm", "property": "relaxed structure and formation energy", "method": {"name": "r²SCAN+U+rVV10 (U = 2.5 eV on Fe)", "program": "dft", "known_error": "On oxides and halides with a U in our tests, it missed measured formation enthalpies by 0.03 eV per atom and volumes by 2% on average."}, "notes": ["A learned potential took the relaxation's first steps, and DFT finished it. No distortion of lower symmetry was looked for, except any that an order of spins or orbitals brings, so the crystal may be unstable against one.", "The values with spin–orbit coupling rest on a further run, with no atom moved and the spins started along c. All the others leave it out. With Pa to Cm we haven't tested the coupling's effect on the formation energy against measurement, and it can differ much between functionals and between programs.", "The hull is built from a list of measured and predicted phases of these elements, in the same method. Most of those were relaxed by a learned potential and then loosely by DFT, which in a few left the potential's cell as it was.", "The energies of the metals with a U, and of O₂, F₂ and Cl₂, each have a shift that is fitted to measured formation enthalpies.", "A label such as Pa1 counts that element's sites, in the structure's order.", "The formation energy is relative to Fe's fitted energy, tetragonal Pa and Cl₂'s fitted energy.", "Our list of phases has no other structure of this formula, so none was compared.", "Few compounds of Pa have been made, so a missing competing phase is likelier than usual.", "A partly filled 5f shell has several states in r²SCAN, and a calculation can end in one that is up to 0.1 eV per atom above the lowest, with another gap and another ranking of the magnetic orders. An order of the 5f electrons can distort a crystal far more here than it really does: in our tests it strained a cubic one by 3.5%.", "The moments on protactinium are the spins alone, without the orbital moment, which opposes the spin and is usually as large or larger. The real moments on protactinium, and their order, may be quite different, or they may vanish.", "Protactinium has no stable isotope, so this crystal is radioactive.", "Its gap is called direct or indirect in the zone of the magnetic cell, which is twice as large as the crystal's primitive cell and folds its bands. r²SCAN puts the filled 5f levels of protactinium too high and the empty ones too low, so the real gap may be much wider than r²SCAN's, as it was by 1.5 to 2 eV in our tests of three dioxides.", "With spin–orbit coupling a gap in r²SCAN+U+rVV10 is usually too narrow, so it needn't be nearer the real one than the gap without.", "r²SCAN+U+rVV10 can choose the wrong magnetic order, or give one to a crystal that really has none."], "caution": "Some of these results are doubtful; see the notes after them.", "structure": {"cell": {"a": 11.111, "c": 10.519}, "sites": [["Fe", "2a", 0, 0, 0], ["Pa", "4e", 0, 0, 0.237], ["Pa", "8i", 0.2502, 0, 0], ["Cl", "2b", 0, 0, 0.5], ["Cl", "4c", 0, 0.5, 0], ["Cl", "8h", 0.2476, 0.2476, 0], ["Cl", "16n", 0, 0.2487, 0.2583]], "relaxed_in": "r²SCAN+U+rVV10 (U = 2.5 eV on Fe)", "before_relaxation": {"source": "a calculated one from the Alexandria database", "space_group": "Im-3m", "cell": {"a": 11.029}, "sites": [["Fe", "2a", 0, 0, 0], ["Pa", "12e", 0.2399, 0, 0], ["Cl", "6b", 0, 0.5, 0.5], ["Cl", "24h", 0, 0.2478, 0.2478]]}}, "values": {"formation_energy_eV_per_atom": -1.785, "energy_above_hull_meV_per_atom": 131, "band_gap_eV": 0.64, "gap_is_direct": true, "least_direct_gap_eV": 0.64, "density_g_per_cm3": 5.05, "volume_Å3_per_atom": 29.52, "magnetic_order": "antiferromagnetic", "kind_of_order_is_decided_in_this_method": true, "net_moment_μB_per_formula_unit": 0.0, "formation_energy_with_spin_orbit_eV_per_atom": -1.779, "band_gap_with_spin_orbit_eV": 0.47, "dimensions_of_bonding": 3, "is_polar": false, "nearest_neighbours_Å": {"Fe–Pa": 2.49, "Pa–Cl": 2.72}, "neighbours": {"Fe": "6 Pa (2 at 2.49 and 4 at 2.78 Å) [octahedron, uneven bonds]", "Pa1": "1 Fe at 2.49 Å and 5 Cl at 2.77 Å", "Pa2": "5 Cl (2 at 2.72, 2 at 2.75 and 1 at 2.78 Å) and 1 Fe at 2.78 Å", "Cl1 and Cl2": "2 Pa at 2.77 to 2.78 Å (180° apart)", "Cl3 and Cl4": "2 Pa at 2.72 to 2.77 Å (86 to 91° apart)"}, "shortest_distances_of_other_pairs_Å": {"Pa–Pa": 3.73}, "lowest_mixture_of_other_formulas": [{"formula": "PaCl3", "space_group": "P6_3/m", "share_of_atoms": 0.909, "formation_energy_eV_per_atom": -2.108, "structure_is_by_analogy": true}, {"formula": "Fe", "share_of_atoms": 0.045}, {"formula": "Pa", "share_of_atoms": 0.045}], "energy_above_that_mixture_meV_per_atom": 131}, "notes_on_the_results": {"notes": ["The crystal's relaxation began in space group Im-3m with 22 atoms in the primitive cell, and didn't keep that symmetry.", "Through its 5 Cl, each Pa shares corners with 5 Pa (Pa–Cl–Pa 86 to 180°). That count leaves out Fe.", "The lowest calculated mixture of competing phases rests on the fitted energy of Fe, with which that metal's compounds are usually off by 0.1 eV for each of its atoms, and seldom by over 0.3. Alloys and other metal-rich compounds of Fe are left out in r²SCAN+U+rVV10, and one of them might lower the mixture.", "Occupations of the d shells' natural orbitals, out of 1 for each spin, with U = 2.5 eV on Fe: Fe, majority 0.89, 0.87, 0.83, 0.82 × 2 and minority 0.79, 0.77, 0.35 × 2, 0.26.", "Spin–orbit coupling changes the gap by at most a third, and on average narrows the direct gaps by under a third of the least one, so the bands are taken not to be inverted by it. Its band edges weren't searched for again with spin–orbit coupling, so its gap with that may be too wide."]}, "run_times": {"relaxation_and_ground_state": ["The learned potential PET-OMat, first guess at the structure, which DFT may not use (22 atoms): 11 s on 4 vCPUs (AMD EPYC).", "r²SCAN+U+rVV10 single point, 15 runs (22 atoms): from 82 s (3×3×3 k-mesh, light settings) to 4.4 min (3×3×3 k-mesh, spin-polarised) on 4 vCPUs (Intel Xeon), summing to 50 min.", "r²SCAN+U+rVV10 single point, 56 runs (spin-polarised): from 31 s (22 atoms, 3×3×3 k-mesh, light settings) to 7.7 min (22 atoms, 175 k-points) on 16 vCPUs, summing to 2.0 h.", "r²SCAN+U+rVV10 single point (44 atoms, 24 k-points, spin-polarised, light settings): 6.4 min on 32 vCPUs (Intel Xeon).", "r²SCAN+U+rVV10 search for the lowest filling of the orbitals, 3 runs (22 atoms, spin-polarised, light settings): from 1.9 min (2×2×2 k-mesh) to 10 min (4 k-points) on 4 vCPUs (Intel Xeon), summing to 19 min.", "r²SCAN+U+rVV10 relaxation, 9 runs (spin-polarised): from 2.6 min (22 atoms, 4×4×4 k-mesh, 10 steps) to 24 min (44 atoms, 32 k-points, 4 steps) on 16 vCPUs, summing to 1.7 h.", "r²SCAN+U+rVV10 single point with band energies, 3 runs (44 atoms, spin-polarised): from 8.2 min (32 k-points, bands at 30 k-points) to 19 min (32 k-points, bands at 39 k-points) on 16 vCPUs, summing to 37 min.", "r²SCAN+U+rVV10+SOC single point with band energies (44 atoms, 16 k-points, bands at 12 k-points): 38 min on 32 vCPUs (Intel Xeon).", "Together these used 97 vCPU-hours."]}}